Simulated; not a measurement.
{"material": "amorphous SiO₂/largely crystalline HfO₂ with an oxide layer of Bi, at 10.9×10¹⁴ cations/cm²", "family": "thinner and thicker dipole layers between amorphous silica and largely crystalline hafnia", "design": {"dopant": "Bi", "codopant": null, "share": 50, "cations": 12}, "added_cations_1e14_per_cm2": {"Bi": 10.88}, "method": "Learned potentials made this structure. NEP89 quenched the two films, and PET-MAD relaxed them, and then, with every mass set to 25 u, melted the middle of the stack at 5000 K, held it at 3200 K for 4.5 ps, cooled it to 1400 K in 9 ps and then to 100 K, and relaxed it. r²SCAN at 500 eV (PAW, Γ point, dipole correction) then relaxed it for up to 12 steps, towards 0.12 eV/Å. Atoms tagged 0 stayed where the potentials put them, and those tagged 2 moved as one body. The undoped stacks' and crystalline oxides' values were calculated beforehand in the DFT code, with the same PAW files. A threshold shift is the vacuum step of a blank, which is the same stack with a layer of HfO₂, less this stack's. The blank's layer has as many cations as this one. What HSE06 adds to the blank is taken from a blank with eight. No cell was tested for whether bonds still join the silica to the hafnia.", "check_against_measurements": "At this dose the method failed its check. With La, Al and Y, mean shifts from the blank were 0.37 V off, where predicting no shift gives 0.29, though the three came out in the measured order. From the stack with no layer, which wasn't the check's zero, they were 0.20 V off. The measured values were interpolated or scaled from other doses, and the other elements and quantities are unchecked at this one. No measured shift was compared for Bi.", "limits": "There is no silicon channel, gate metal or fixed charge, and the layer was put at the interface by hand. The potentials have no explicit long-range electrostatics. PET-MAD's energies favour large dipoles more than r²SCAN's do, so it probably exaggerates differences between layers. The slab's free faces can set its gap. The melt's height is fixed by an assumed volume for each oxide, which the added thickness mostly repeats.", "note": "This is one small glass. Its step scatters from glass to glass by 0.6 to 1.2 V, depending on the layer, so only the mean of many is a prediction. A state's shares are as the DFT code divides it among the atoms, and another division would give other shares.", "zero_of_the_shifts": "The blank only adds HfO₂ to HfO₂, which should shift nothing, yet its vacuum step lies 0.41 ± 0.05 V from that of the stack with no layer, for an unknown cause. So the zero of these shifts is unsure by about that much, and those from the blank were mostly more negative than the measured ones.", "threshold_shift_of_all_cells_V": {"mean": -0.987, "standard_error": 0.062, "cells": 127, "mean_from_the_stack_with_no_layer": -0.577}, "r2SCAN": {"vacuum_step_hafnia_less_silica_eV": 0.077, "slab_gap_eV": 2.865, "highest_filled_state_shares": {"O": 0.79, "Si": 0.01, "Hf": 0.04, "Bi": 0.16}, "lowest_empty_state_shares": {"O": 0.42, "Si": 0.01, "Hf": 0.02, "Bi": 0.55}, "threshold_shift_V": -1.189, "largest_force_left_eV_per_angstrom": 1.116, "dopants": {"Bi": {"effective_coordination_number": 4.03, "oxygen_bond_angstrom": 2.231, "share_of_its_oxygens_on_Si": 0.35, "share_of_its_oxygens_on_Hf": 0.54}}, "Si_O_Si_bridges": 41, "oxygens_on_one_Si": 14, "O_O_bonds": 0}, "structure_from_the_learned_potentials": {"cell_angstrom": [10.5, 10.5, 31.0], "elements": "O O O Si O Si Si Si O O O O O O Si O Si Si O O O O O O Si O Si O O Si Si Si O Si O O O Si Si O O O O O O O O Si O O O Si O Si O O O O O O Si O Si O Si O Si O Si O Si O O O O O O O Hf O O O O O O Hf Hf Hf O Hf O Hf O O Hf O O O O O O O O O O Hf O O Hf O O O O Hf O Hf Hf O O O O Hf O Hf O O Hf O O O Hf Hf O O Hf Hf Hf Hf O Hf Hf O O Hf Bi Bi O O O O O O O Bi O Bi Bi O Bi O Bi O Bi O O Bi Bi O Bi O O O O Bi", "tags": "101000111111111001111000110001010101111100111011101011100000001001110000112112112122122211111222121211211222112211112222212112211111212222212221111111111111111111111111111111", "positions_angstrom": [[3.551, 6.436, 10.159], [4.009, 0.845, 5.665], [2.771, 1.295, 12.918], [4.506, 9.771, 5.78], [3.148, 3.468, 6.132], [2.521, 4.906, 6.728], [3.813, 2.095, 9.557], [8.94, 3.0, 9.115], [3.174, 1.014, 17.069], [1.151, 5.114, 10.371], [6.549, 4.301, 11.905], [6.463, 4.581, 14.482], [0.311, 0.506, 12.147], [8.141, 9.6, 12.797], [4.219, 0.914, 13.51], [4.399, 2.02, 8.025], [7.486, 9.611, 5.971], [4.488, 10.057, 10.857], [4.473, 9.179, 17.104], [2.087, 9.044, 13.523], [3.531, 8.823, 11.245], [7.993, 0.663, 5.83], [10.472, 0.589, 6.214], [8.596, 8.468, 5.557], [4.411, 0.162, 16.438], [4.135, 10.401, 14.802], [9.773, 7.464, 6.113], [3.448, 8.718, 5.068], [9.188, 4.302, 8.242], [3.007, 8.089, 12.606], [3.411, 1.947, 6.727], [6.628, 5.832, 15.533], [0.634, 7.739, 5.223], [1.145, 3.496, 10.556], [2.069, 1.305, 7.385], [1.911, 6.91, 12.057], [1.156, 3.118, 12.134], [7.438, 4.093, 13.269], [1.196, 1.653, 12.899], [7.539, 3.067, 9.889], [2.666, 6.396, 6.02], [0.243, 10.16, 8.61], [9.388, 8.702, 10.214], [2.418, 2.912, 9.752], [1.087, 5.423, 20.155], [9.349, 5.873, 6.04], [5.731, 9.718, 9.815], [1.958, 6.526, 10.463], [1.268, 7.697, 9.603], [8.902, 1.745, 8.108], [3.538, 0.6, 10.073], [9.834, 4.478, 6.753], [4.974, 2.732, 10.484], [6.185, 3.793, 10.429], [10.23, 2.849, 10.074], [1.863, 9.152, 6.909], [10.144, 7.732, 7.689], [6.03, 9.548, 5.198], [9.42, 3.087, 5.948], [0.948, 4.583, 6.902], [9.185, 1.55, 6.508], [3.348, 5.159, 8.086], [4.581, 6.061, 8.974], [7.209, 9.273, 7.534], [2.166, 7.961, 5.794], [5.035, 0.159, 12.266], [10.495, 8.563, 9.046], [5.703, 4.989, 9.438], [1.078, 0.036, 7.27], [4.611, 9.432, 7.377], [5.838, 8.989, 8.332], [5.655, 7.423, 8.72], [0.19, 5.54, 17.228], [0.821, 2.459, 20.034], [1.905, 4.224, 25.879], [0.748, 4.251, 22.352], [2.027, 9.808, 19.333], [4.344, 0.715, 25.929], [0.867, 4.195, 18.489], [9.273, 9.652, 21.361], [1.94, 2.478, 23.922], [5.095, 5.877, 16.206], [1.904, 0.724, 25.876], [7.157, 7.719, 25.88], [0.503, 0.89, 22.176], [5.782, 4.218, 24.406], [0.533, 4.221, 24.404], [8.45, 5.967, 25.504], [7.636, 0.72, 20.274], [1.941, 2.404, 21.782], [4.083, 6.188, 20.938], [2.198, 5.997, 21.746], [8.23, 6.022, 21.187], [4.347, 4.217, 25.93], [5.781, 0.716, 24.407], [9.594, 0.72, 25.932], [8.024, 2.614, 13.568], [1.942, 9.469, 23.922], [0.655, 2.493, 17.268], [9.597, 4.219, 25.929], [8.965, 8.196, 17.138], [7.416, 8.472, 19.584], [9.913, 2.472, 24.114], [2.676, 8.283, 21.345], [0.558, 7.333, 22.179], [8.448, 9.467, 25.505], [9.918, 9.472, 24.116], [4.665, 2.467, 24.116], [0.594, 8.817, 20.83], [9.991, 0.28, 18.89], [7.192, 5.97, 23.92], [9.916, 5.97, 24.11], [5.868, 0.879, 16.533], [9.633, 1.201, 20.703], [5.892, 7.963, 22.256], [4.296, 4.477, 19.693], [8.447, 2.469, 25.506], [4.666, 9.466, 24.114], [7.193, 9.464, 23.923], [7.156, 4.221, 25.876], [1.906, 7.718, 25.873], [7.168, 9.49, 21.313], [1.942, 5.966, 23.917], [0.452, 7.528, 17.366], [2.622, 5.188, 15.161], [4.667, 5.967, 24.113], [0.53, 0.723, 24.406], [5.853, 0.38, 22.345], [3.229, 0.947, 21.74], [5.787, 4.369, 22.263], [1.347, 0.528, 17.863], [4.022, 9.716, 21.977], [9.598, 7.717, 25.926], [9.398, 4.36, 19.148], [0.533, 7.718, 24.401], [5.785, 7.716, 24.406], [3.197, 5.966, 25.502], [3.196, 2.469, 25.505], [4.346, 7.716, 25.93], [9.683, 4.702, 21.083], [3.198, 9.466, 25.504], [7.19, 2.468, 23.923], [7.153, 0.718, 25.876], [6.244, 6.104, 21.521], [9.812, 2.877, 15.607], [8.946, 0.072, 11.166], [3.016, 4.3, 18.115], [9.81, 7.552, 13.122], [0.032, 7.769, 19.34], [6.086, 5.618, 19.522], [0.771, 7.327, 15.22], [8.662, 5.175, 13.182], [8.688, 1.202, 15.991], [8.083, 9.902, 18.046], [2.41, 7.244, 17.637], [3.773, 8.348, 19.039], [6.988, 0.909, 14.646], [5.258, 2.838, 19.628], [0.193, 9.286, 14.402], [3.078, 3.968, 21.235], [8.106, 6.268, 18.593], [0.685, 1.779, 14.421], [3.42, 7.285, 15.559], [0.907, 9.59, 16.621], [8.802, 2.934, 21.379], [3.926, 3.917, 16.089], [0.375, 5.833, 13.734], [5.128, 2.142, 13.998], [6.44, 2.36, 21.343], [7.038, 7.198, 14.746], [7.628, 5.371, 16.688], [5.097, 9.651, 20.349], [4.168, 7.362, 13.396], [7.723, 7.413, 12.754]]}, "structure_after_r2SCAN": {"cell_angstrom": [10.5, 10.5, 31.0], "elements": "O O O Si O Si Si Si O O O O O O Si O Si Si O O O O O O Si O Si O O Si Si Si O Si O O O Si Si O O O O O O O O Si O O O Si O Si O O O O O O Si O Si O Si O Si O Si O Si O O O O O O O Hf O O O O O O Hf Hf Hf O Hf O Hf O O Hf O O O O O O O O O O Hf O O Hf O O O O Hf O Hf Hf O O O O Hf O Hf O O Hf O O O Hf Hf O O Hf Hf Hf Hf O Hf Hf O O Hf Bi Bi O O O O O O O Bi O Bi Bi O Bi O Bi O Bi O O Bi Bi O Bi O O O O Bi", "tags": "101000111111111001111000110001010101111100111011101011100000001001110000112112112122122211111222121211211222112211112222212112211111212222212221111111111111111111111111111111", "positions_angstrom": [[3.6, 6.36, 10.208], [4.009, 0.845, 5.665], [3.132, 1.685, 12.826], [4.506, 9.771, 5.78], [3.148, 3.468, 6.132], [2.521, 4.906, 6.728], [3.833, 2.131, 9.567], [8.97, 3.0, 9.126], [3.737, 1.406, 17.061], [1.168, 5.191, 10.318], [6.634, 4.306, 11.908], [6.837, 4.441, 14.532], [0.75, 0.705, 11.804], [8.951, 9.731, 13.034], [4.501, 1.026, 13.39], [4.399, 2.02, 8.025], [7.486, 9.611, 5.971], [4.552, 10.062, 10.791], [5.051, 9.549, 17.059], [2.176, 9.453, 13.181], [3.64, 8.778, 11.073], [7.993, 0.663, 5.83], [10.472, 0.589, 6.214], [8.596, 8.468, 5.557], [4.866, 0.482, 16.343], [4.364, 10.647, 14.775], [9.773, 7.464, 6.113], [3.448, 8.718, 5.068], [9.188, 4.302, 8.242], [3.01, 8.265, 12.505], [3.411, 1.947, 6.727], [7.122, 5.619, 15.646], [0.634, 7.739, 5.223], [1.185, 3.589, 10.549], [2.069, 1.305, 7.385], [1.945, 7.034, 12.054], [1.27, 3.301, 12.14], [7.677, 4.068, 13.16], [1.506, 1.773, 12.75], [7.566, 3.052, 9.891], [2.666, 6.396, 6.02], [0.243, 10.16, 8.61], [9.578, 8.67, 10.304], [2.443, 2.952, 9.741], [1.879, 5.46, 19.937], [9.349, 5.873, 6.04], [5.794, 9.776, 9.756], [2.009, 6.57, 10.488], [1.402, 7.71, 9.511], [8.902, 1.745, 8.108], [3.576, 0.635, 10.086], [9.834, 4.478, 6.753], [5.006, 2.759, 10.488], [6.231, 3.804, 10.435], [10.273, 2.906, 10.075], [1.863, 9.152, 6.909], [10.144, 7.732, 7.689], [6.03, 9.548, 5.198], [9.42, 3.087, 5.948], [0.948, 4.583, 6.902], [9.185, 1.55, 6.508], [3.348, 5.159, 8.086], [4.602, 6.048, 8.993], [7.209, 9.273, 7.534], [2.166, 7.961, 5.794], [5.144, 0.066, 12.208], [10.577, 8.542, 9.048], [5.75, 4.987, 9.423], [1.078, 0.036, 7.27], [4.611, 9.432, 7.377], [5.838, 8.989, 8.332], [5.655, 7.423, 8.72], [0.831, 5.907, 16.847], [1.705, 2.212, 19.771], [2.842, 4.175, 25.692], [1.622, 4.211, 22.122], [2.738, 9.958, 19.267], [5.281, 0.666, 25.742], [1.579, 4.566, 18.094], [10.068, 9.693, 21.226], [2.877, 2.428, 23.735], [5.702, 5.548, 16.466], [2.841, 0.674, 25.688], [8.093, 7.669, 25.692], [1.421, 0.771, 21.94], [6.718, 4.169, 24.218], [1.47, 4.171, 24.216], [9.386, 5.918, 25.316], [8.405, 0.728, 20.13], [2.81, 2.365, 21.56], [4.92, 6.154, 20.735], [3.044, 5.953, 21.545], [9.045, 6.05, 20.96], [5.283, 4.168, 25.742], [6.718, 0.667, 24.22], [10.531, 0.67, 25.744], [8.345, 2.6, 13.393], [2.879, 9.419, 23.734], [1.237, 2.795, 17.067], [10.534, 4.17, 25.742], [9.79, 8.529, 16.887], [8.216, 8.505, 19.394], [10.85, 2.422, 23.926], [3.546, 8.319, 21.175], [1.446, 7.316, 22.017], [9.385, 9.417, 25.318], [10.855, 9.423, 23.928], [5.602, 2.417, 23.929], [1.468, 8.93, 20.835], [10.555, 0.473, 18.655], [8.128, 5.92, 23.733], [10.853, 5.92, 23.923], [6.264, 1.304, 16.268], [10.404, 1.198, 20.557], [6.76, 7.928, 22.07], [5.078, 4.53, 19.361], [9.384, 2.419, 25.319], [5.603, 9.416, 23.926], [8.129, 9.414, 23.735], [8.093, 4.172, 25.689], [2.843, 7.668, 25.686], [8.009, 9.462, 21.164], [2.879, 5.916, 23.73], [1.261, 8.039, 17.39], [3.244, 5.362, 15.088], [5.603, 5.917, 23.926], [1.467, 0.673, 24.219], [6.736, 0.341, 22.188], [4.177, 1.0, 21.591], [6.68, 4.322, 22.089], [2.012, 0.902, 17.982], [4.889, 9.722, 21.856], [10.535, 7.668, 25.739], [10.208, 4.511, 18.928], [1.47, 7.669, 24.214], [6.721, 7.667, 24.219], [4.134, 5.917, 25.314], [4.133, 2.419, 25.317], [5.283, 7.667, 25.743], [10.514, 4.752, 20.891], [4.134, 9.416, 25.316], [8.127, 2.418, 23.736], [8.09, 0.668, 25.689], [7.046, 6.064, 21.34], [10.163, 2.824, 15.506], [9.31, 0.127, 11.206], [3.658, 4.303, 17.903], [10.146, 7.458, 13.941], [0.836, 7.955, 19.295], [6.932, 5.619, 19.333], [1.841, 7.716, 15.22], [8.86, 5.164, 13.055], [9.128, 1.093, 15.839], [8.698, 10.069, 17.872], [3.124, 7.314, 17.594], [4.521, 8.518, 18.903], [7.361, 0.908, 14.425], [6.075, 2.917, 19.303], [0.53, 9.508, 14.548], [3.898, 3.943, 20.922], [8.843, 6.334, 18.441], [0.947, 1.682, 14.275], [4.162, 7.372, 15.476], [1.654, 9.92, 16.671], [9.645, 2.979, 21.128], [4.482, 3.832, 15.873], [1.047, 5.91, 14.494], [5.596, 2.155, 13.707], [7.133, 2.319, 21.083], [7.29, 7.04, 14.918], [8.302, 5.221, 16.606], [5.92, 9.688, 20.204], [4.174, 7.58, 13.341], [8.301, 7.357, 13.056]]}, "run_times": ["melt and quench of 2 cells with the learned potential PET-MAD, 64 runs (174 atoms): 2,103 to 5,799 s each on 4 vCPUs (AMD EPYC, Intel Xeon).", "r²SCAN relaxation, 127 runs (174 atoms): 125 to 728 s each on 16 vCPUs (AMD EPYC, Intel Xeon).", "HSE06 single point, 4 runs (174 atoms): 515 to 901 s each on 16 vCPUs (AMD EPYC)."]}